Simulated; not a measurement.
{"title": "HCl turning NH₂ into NH₃, on AlN(0001), with NH₂ on three in four of the top Al atoms and NH₃ on the rest", "sort": "an anion's removal by an acid", "process": "chemical etching, by neutral molecules or atoms in a vacuum, with no ions, light or solvent", "equation": "*Al + *NH₂ + HCl(g) → *Al–Cl + NH₃(g)", "notation": "A star marks an atom that is bound to the rest of the solid, a dot a dangling bond, and (g) one molecule or atom in the gas.", "surface": "AlN(0001), with NH₂ on three in four of the top Al atoms and NH₃ on the rest.", "molecules": ["HCl, hydrogen chloride"], "series": [{"series": "A molecule parts over two of the surface's atoms (the proton's relay: none; the surface: AlN(0001), with NH₂ on three in four of the top Al atoms and NH₃ on the rest; the atoms to which its halves are drawn: Al and NH₂)", "what_changes": "the etchant", "here": "HCl"}, {"series": "A molecule parts over two of the surface's atoms (the etchant: HCl; the surface: AlN(0001), with NH₂ on three in four of the top Al atoms and NH₃ on the rest; the atoms to which its halves are drawn: Al and NH₂)", "what_changes": "the proton's relay", "here": "none"}, {"series": "A molecule parts over two of the surface's atoms (the etchant: HCl; the proton's relay: none; the atoms to which its halves are drawn: a cation and NH₂)", "what_changes": "the surface and its site", "here": "AlN(0001), with NH₂ on three in four of the top Al atoms and NH₃ on the rest; Al and NH₂"}], "method": {"slab": "The slab was cut from the bulk crystal, with 4 bilayers, and H on three in four of the back's N atoms, which fills its bands. The lowest 2 bilayers and those H are held. The best arrangements from annealing with the learned potential PET-MAD-S were at most 0.01 eV lower in DFT. For this record DFT relaxed all but the 57 held atoms of the slab's 144 (Al₄₈N₆₀H₃₆), in a periodic cell of 10.75 by 10.75 Å at 120° (1.00 nm²) that is 27.5 Å high. The cell's sides and the held atoms' places were set beforehand, with our DFT code, another plane-wave PAW code.", "dft": "Plane-wave PAW DFT in VASP 6.6.1, with a cutoff of 500 eV, the Γ point alone, Gaussian smearing of 0.01 eV and a dipole correction. Each gas is one molecule in a box, at the same cutoff. The PAW datasets are VASP's Al, Cl_h, H_GW and N_GW_new, whose projectors are applied in real space on slabs. Structures were converged on r²SCAN+rVV10's own forces, to 0.03 eV/Å unless a doubt says otherwise, by our optimiser, in which a learned potential only chooses the next point. Each energy is then a single point from a fresh start, with its total moment held at a whole number. Where a closed shell on a slab had orbitals that polarise easily, or a narrow gap, a start with opposed moments was tried too, and a triplet if that won, if the gap was narrow or, in r²SCAN+rVV10, if one atom had filled and empty levels close together. A molecule with a small gap was tried at other total moments. Other methods began from r²SCAN+rVV10's moments, and on a slab kept an open shell's total. The lowest state is given, and that search can miss a lower one. The values in HSE06-D3(BJ), rev-vdW-DF2 and RPBE are such single points on r²SCAN+rVV10's structures, and not those methods' own minima or saddles. RPBE has no dispersion term, so can put a state that dispersion binds, as it does a large adsorbed molecule, far too high. Short launches in RPBE start each run, seed its spins, and print the charges of r²SCAN+rVV10's orbitals, which they then hold still. Their energies and forces, of which VASP can warn, aren't used. HSE06's exact exchange is on VASP's coarser grid (PRECFOCK = Fast), which by an estimate puts about 1% of such cases off by 0.02 to 0.05 eV, or over 10% of a small value.", "search": "Paths were searched with the potential PET-MAD (PET-MAD-S 1.6, learned from r²SCAN without spin), with D3(BJ) added. From 5 choices of reacting atoms it relaxed 178 poses with the bonds half made, tried to climb from 32 of them to saddles, and drove the bonds from 16 other starts, and found 16 paths, repeats included. The choices were of these sorts: over two bonded atoms; over two atoms that aren't bonded. 4 of the lowest paths were then tried in DFT. The record gives one that runs downhill from the gas if there is one, and otherwise the lowest, preferring those without side reactions. Each saddle has a negative curvature in DFT, and was followed down on both sides. A lower path, or another reaction altogether, may exist. Any barrier between the gas and the path's start wasn't searched for in DFT. Beside those counts, a second search from 36 new starts, with another learned potential, offered DFT two further paths. The lowest product was also sought by a second search, from new starts. DFT also relaxed an adsorbed form that an earlier search had met on this surface, for this step or another. That gave the adsorbed complex.", "zero_point_terms": "They are harmonic, from the vibrations of 15 atoms at and around the reacting bonds, with all the others held. DFT's are from central differences of 0.03 Å, which soften the turning of an X–H, so that a free H₂'s or HF's reads up to about 200i cm⁻¹. "}, "known_errors": ["This sort of step hasn't been checked against measurements. Where 17 saddles from the same search were set against experiments, mostly for small molecules on silicon and metals, r²SCAN+rVV10's energy from the gas was off by 0.38 eV on average (70% of their mean size), and too low in 16. These checks, and any counts of repeated searches, are from calculations in our DFT code, another code. The quickest 26 of 28 steps that were searched afresh in both codes had the same sort of outcome, though in one a search found only a part of the path. Their r²SCAN+rVV10 barriers and other energies differed by a mean 0.018 eV (under 2%), and by at most 0.05 eV but for two reaction energies (0.13 and 0.28 eV), whose searches probably found different products. The other 2 weren't compared.", "In a random 44 steps with a whole barrier, a harder search from another seed moved that by a mean 0.04 eV (3%), and lowered no highest saddle by over 0.05 eV, but in two it found only a barrier 0.3 or 0.5 eV (5 or 48%) higher. Of eight with a partial or stray path, it lowered one by 1.05 eV (75% of those barriers' mean). Of 11 with no barrier, it gave a saddle in one. ", "Energies are electronic ones, extrapolated to no smearing, with no zero-point, thermal or entropy terms and no spin–orbit coupling. They hold for this slab and coverage, and the slab's size wasn't varied for this case."], "doubts": ["Some of these results are doubtful; see the notes after them."], "reacting_bonds": {"mechanism_searched": "The molecule's Cl goes to Al. Its H goes to NH₂, which leaves as NH₃.", "site_and_mechanism": "over two atoms that aren't bonded", "bonds_to_form": ["Al86–Cl145", "N133–H146"], "bonds_to_break": ["Cl145–H146"], "bonds_free_to_break_or_stay": ["N133–Al93"]}, "outcome": "Two saddles were found on the path.", "values": [{"quantity": "barrier, for a later part of the step", "definition": "The energy of saddle 1 less that of the adsorbed complex. It's the path's largest rise from a minimum to a later saddle. The path itself starts 0.23 eV above the latter, and no barrier between those two was calculated.", "eV": {"r²SCAN+rVV10": 1.55, "HSE06-D3(BJ)": 1.56, "rev-vdW-DF2": 1.42, "RPBE": 1.37}}, {"quantity": "saddle's energy from the gas, for a later part of the step", "definition": "The energy of saddle 1 less that of the reactants apart. It's negative where the saddle lies below the gas's level.", "eV": {"r²SCAN+rVV10": 0.35, "HSE06-D3(BJ)": 0.32, "rev-vdW-DF2": 0.32, "RPBE": 0.68}}, {"quantity": "reverse barrier, for a part of the step", "definition": "The energy of saddle 1 less that of the path's end. It's the largest such rise on the way back from the path's end.", "eV": {"r²SCAN+rVV10": 1.38, "HSE06-D3(BJ)": 1.39, "rev-vdW-DF2": 1.3, "RPBE": 1.33}}, {"quantity": "largest rise", "definition": "Each method's own largest rise from one state to a later one, between the reactants and the products, among the states that it calculated. In r²SCAN+rVV10 it's from the adsorbed complex to the products apart.", "eV": null, "withheld_because": ["The path frees another molecule than the named one, so the surface after the step has lost both."]}, {"quantity": "adsorption energy", "definition": "The energy of the adsorbed complex less that of the reactants apart. It's negative where the gas binds, and includes a proton's move to a base. Only places near the reacting sites were searched.", "eV": {"r²SCAN+rVV10": -1.2, "HSE06-D3(BJ)": -1.24, "rev-vdW-DF2": -1.1, "RPBE": -0.7}}, {"quantity": "reaction energy", "definition": "The energy of the products apart less that of the reactants apart. It's negative where the step releases energy. The surface after was relaxed from this path's end, and may not be in its lowest form.", "eV": null, "withheld_because": ["The path frees another molecule than the named one, so the surface after the step has lost both."]}, {"quantity": "reaction energy to the lowest product found", "definition": "The same equation's energy, to the lowest product of a separate search over sites and conformers, which a learned potential proposed and DFT relaxed. No path to that product was calculated. This case's series take this value. Its route or site: over two bonded atoms. In it Al86 is bonded to N77, N74, N73 and Cl145; Cl145 is bonded to Al86.", "eV": {"r²SCAN+rVV10": -1.08, "HSE06-D3(BJ)": -1.14, "rev-vdW-DF2": -1.05, "RPBE": -1.01}, "agreement": "The slab's 3 methods with dispersion agree on the sign, and span 0.09 eV, or 8% of r²SCAN+rVV10's value. RPBE, without dispersion, has the same sign as r²SCAN+rVV10."}, {"quantity": "reaction energy before anything leaves", "definition": "The energy of the path's end less that of the reactants apart.", "eV": {"r²SCAN+rVV10": -1.03, "HSE06-D3(BJ)": -1.07, "rev-vdW-DF2": -0.98, "RPBE": -0.65}}, {"quantity": "desorption energy of what leaves", "definition": "The energy of the products apart less that of the path's end. It includes the surface's relaxation afterwards, and no barrier to it was searched for.", "eV": null, "withheld_because": ["The path frees another molecule than the named one, so the surface after the step has lost both."]}], "notes": ["In the adsorbed complex a proton is already shared or has passed to a base, and no other bond has changed. That is the lowest state found before the highest saddle.", "The first search's path had its top at +0.35 eV from the reactants apart in r²SCAN+rVV10, and a saddle at which none of the step's bonds was clearly changing. So the search was repeated from another seed. That gave a path whose saddles and end reach +1.48 eV. It was less sound or not clearly better, so this record gives the first.", "No rate is given, since the barrier or the vibrations that were calculated don't support one."], "states": {"about": "All of these are r²SCAN+rVV10's, unless a key names another method. An atom's number is its place in the cell, and a bonded neighbour is any atom within about 1.3 times the sum of the covalent radii, which at a saddle can be a mere contact. Energies count from the surface before the step, with any arriving gas far away. An imaginary wavenumber is from DFT's curvature along a direction that the optimiser's model gave, so its size is roughly a lower limit. Stiff vibrations are the harmonic ones above 1300 cm⁻¹, of the atoms around the reacting bonds alone. A slab's gap and edges are those of the whole thin slab at its k-points, surface states and underside included, so they aren't the material's own. Where a molecule has no bound empty level, its LUMO is a state of its box. The dipole is the whole cell's, and is positive where its positive end is on top. Bader's charges are from VASP's smooth valence density, in basins that critic2 found, and in tests lay up to 0.23 e from those of our DFT code (about 6% of Si's, and 10% of H's). ", "in_order": [{"state": "the surface before the step", "is": "a minimum", "lengths_Å": {"N133–Al93": 1.85}, "stiff_vibrations_per_cm": [1486, 1606, 3388, 3481, 3518, 3586], "bonded_neighbours_Å": {"Al86": "N110 1.86, N77 1.89, N73 1.89, N74 1.90", "Al93": "N133 1.85, N77 1.90, N81 1.90, N80 1.90", "N133": "H135 1.01, H134 1.01, Al93 1.85"}, "bader_charges_e": {"Al86": 2.41, "Al93": 2.41, "N133": -1.6}, "gap_eV": {"r²SCAN+rVV10": 2.84, "HSE06-D3(BJ)": 3.42}, "band_edges_from_the_vacuum_eV": {"r²SCAN+rVV10": {"highest_filled": -5.24, "lowest_empty": -2.39}, "HSE06-D3(BJ)": {"highest_filled": -5.89, "lowest_empty": -2.47}}, "dipole_e_Å": -0.87}, {"state": "the arriving gas", "is": "a molecule of HCl", "lengths_Å": {"Cl145–H146": 1.28}, "stiff_vibrations_per_cm": [2979], "bonded_neighbours_Å": {"Cl145": "H146 1.28", "H146": "Cl145 1.28"}, "bader_charges_e": {"Cl145": -0.3, "H146": 0.3}, "homo_lumo_gap_eV": {"r²SCAN+rVV10": 7.79, "HSE06-D3(BJ)": 8.3}}, {"state": "the adsorbed complex", "is": "a minimum off the path, the lowest that was found before the step's heavy atoms react, which may lie at another site", "energy_eV": -1.2, "lengths_Å": {"Cl145–H146": 3.23, "H146–N133": 1.05, "Cl145–H135": 1.99}, "bonded_neighbours_Å": {"N133": "H134 1.02, H146 1.05, H135 1.05, Al93 1.91", "H135": "N133 1.05", "Cl145": "none", "H146": "N133 1.05"}, "bader_charges_e": {"N133": -1.59, "H135": 0.52, "Cl145": -0.78, "H146": 0.5, "sum over the atoms from the gas": -0.28}, "gap_eV": {"r²SCAN+rVV10": 2.5, "HSE06-D3(BJ)": 3.0}, "dipole_e_Å": -1.8}, {"state": "the path's start", "is": "a minimum", "energy_eV": -0.97, "lengths_Å": {"Al86–Cl145": 4.68, "N133–H146": 1.05, "Cl145–H146": 2.04, "N133–Al93": 1.93}}, {"state": "saddle 1", "is": "a saddle", "energy_eV": 0.35, "lengths_Å": {"Al86–Cl145": 4.1, "N133–H146": 1.04, "Cl145–H146": 2.11, "N133–Al93": 1.93}, "angles_deg": {"H146–Cl145–Al86": 58, "Cl145–H146–N133": 167, "Al93–N133–H146": 120}, "bonded_neighbours_Å": {"Al86": "N110 1.87, N77 1.88, N73 1.88, N74 1.89", "Al93": "N77 1.86, N80 1.87, N81 1.87, N133 1.93", "N133": "H134 1.01, H146 1.04, H135 1.06, Al93 1.93", "Cl145": "none", "H146": "N133 1.04"}, "bader_charges_e": {"Al86": 2.4, "Al93": 2.41, "N133": -1.54, "Cl145": -0.8, "H146": 0.5}, "gap_eV": {"r²SCAN+rVV10": 2.63, "HSE06-D3(BJ)": 3.18}, "dipole_e_Å": -1.45, "other_bonds_since_the_reactants": "Al85–N110 formed, and Al85–N106 parted"}, {"state": "intermediate 1", "is": "a minimum", "energy_eV": -0.16, "lengths_Å": {"Al86–Cl145": 3.66, "N133–H146": 1.04, "Cl145–H146": 2.12, "N133–Al93": 1.94}, "other_bonds_since_the_reactants": "Al85–N110 formed, and Al85–N106 parted"}, {"state": "saddle 2", "is": "a saddle", "energy_eV": -0.06, "lengths_Å": {"Al86–Cl145": 2.86, "N133–H146": 1.03, "Cl145–H146": 2.1, "N133–Al93": 1.94}, "angles_deg": {"H146–Cl145–Al86": 83, "Cl145–H146–N133": 165, "Al93–N133–H146": 113}, "bonded_neighbours_Å": {"Al86": "N73 1.88, N77 1.90, N74 1.99, N110 2.18", "Al93": "N80 1.87, N81 1.88, N77 1.88, N133 1.94", "N133": "H134 1.01, H146 1.03, H135 1.07, Al93 1.94", "Cl145": "none", "H146": "N133 1.03"}, "bader_charges_e": {"Al86": 2.39, "Al93": 2.41, "N133": -1.54, "Cl145": -0.79, "H146": 0.48}, "gap_eV": {"r²SCAN+rVV10": 2.68, "HSE06-D3(BJ)": 3.25}, "dipole_e_Å": -0.99, "other_bonds_since_the_reactants": "Al85–N110 formed, and Al85–N106 parted"}, {"state": "the path's end", "is": "a minimum", "energy_eV": -1.03, "lengths_Å": {"Al86–Cl145": 2.25, "N133–H146": 1.02, "Cl145–H146": 2.22, "N133–Al93": 1.94}, "bonded_neighbours_Å": {"Al86": "N73 1.86, N74 1.87, N77 1.87, Cl145 2.25", "Al93": "N80 1.86, N77 1.88, N81 1.88, N133 1.94", "N133": "H134 1.02, H146 1.02, H135 1.07, Al93 1.94", "Cl145": "Al86 2.25", "H146": "N133 1.02"}, "bader_charges_e": {"Al86": 2.4, "Al93": 2.41, "N133": -1.54, "Cl145": -0.81, "H146": 0.46}, "gap_eV": {"r²SCAN+rVV10": 2.14, "HSE06-D3(BJ)": 2.71}, "dipole_e_Å": -0.87, "other_bonds_since_the_reactants": "Al85–N110 formed, and Al85–N106 and Al86–N110 parted"}, {"state": "the surface after the step", "is": "a minimum", "lengths_Å": {"Al86–Cl145": 2.2}, "stiff_vibrations_per_cm": [1550, 3513, 3593], "bonded_neighbours_Å": {"Al86": "N73 1.86, N74 1.87, N77 1.88, Cl145 2.20", "Al93": "N80 1.82, N81 1.82, N77 1.82", "Cl145": "Al86 2.20"}, "bader_charges_e": {"Al86": 2.4, "Al93": 2.36, "Cl145": -0.81}, "gap_eV": {"r²SCAN+rVV10": 1.8, "HSE06-D3(BJ)": 2.4}, "band_edges_from_the_vacuum_eV": {"r²SCAN+rVV10": {"highest_filled": -4.77, "lowest_empty": -2.98}, "HSE06-D3(BJ)": {"highest_filled": -5.41, "lowest_empty": -3.01}}, "dipole_e_Å": -1.19, "other_bonds_since_the_reactants": "Al85–N110 formed, and Al85–N106 and Al86–N110 parted"}, {"state": "the leaving gas", "is": "a molecule of NH₃", "lengths_Å": {"N133–H146": 1.01}, "stiff_vibrations_per_cm": [1662, 1662, 3443, 3565, 3565], "bonded_neighbours_Å": {"N133": "H146 1.01, H134 1.01, H135 1.01", "H146": "N133 1.01"}, "bader_charges_e": {"N133": -1.2, "H146": 0.39}, "homo_lumo_gap_eV": {"r²SCAN+rVV10": 6.21, "HSE06-D3(BJ)": 6.76}}]}, "structures": {"about": "Positions in Å of the reacting groups and the atoms that hold them, with the vacuum along +z. The minima and saddles are r²SCAN+rVV10's. The slab is periodic in its plane, so two bonded atoms may be printed a cell apart.", "the path's start": "N73 -1.81 6.20 14.44; N74 -1.78 9.30 14.44; N77 0.89 7.76 14.44; N80 3.57 9.31 14.43; N81 0.91 10.88 14.44; Al86 -0.90 7.74 15.07; Al93 1.78 9.30 14.97; N110 -0.89 7.52 16.88; N133 1.83 9.51 16.89; H134 2.71 9.20 17.28; H135 1.78 10.54 17.04; Cl145 0.14 9.28 19.36; H146 1.14 9.14 17.58", "saddle 1": "N73 -1.90 6.17 14.30; N74 -1.75 9.26 14.47; N77 0.92 7.76 14.42; N80 3.58 9.33 14.44; N81 0.91 10.87 14.43; Al86 -0.88 7.63 14.91; Al93 1.79 9.31 14.98; N110 -0.72 6.54 16.43; N133 1.79 9.44 16.91; H134 2.65 9.10 17.33; H135 1.76 10.49 17.11; Cl145 -0.39 8.40 18.91; H146 1.04 8.98 17.47", "saddle 2": "N73 -1.89 6.22 14.31; N74 -1.73 9.22 14.54; N77 0.89 7.75 14.51; N80 3.58 9.33 14.44; N81 0.91 10.89 14.46; Al86 -0.88 7.55 15.18; Al93 1.79 9.32 15.00; N110 -0.72 5.79 16.46; N133 1.85 9.57 16.92; H134 2.71 9.27 17.36; H135 1.78 10.62 17.09; Cl145 -0.75 8.22 17.96; H146 1.08 9.09 17.41", "the path's end": "N73 -1.80 6.21 14.47; N74 -1.79 9.30 14.44; N77 0.89 7.76 14.46; N80 3.59 9.31 14.43; N81 0.90 10.86 14.44; Al86 -0.90 7.75 14.99; Al93 1.81 9.31 15.00; N110 -1.10 4.64 16.94; N133 1.81 9.49 16.93; H134 2.60 9.15 17.48; H135 1.76 10.55 17.12; Cl145 -0.89 7.85 17.24; H146 1.01 8.99 17.32"}, "notes_on_the_results": {"doubts": ["The slab is undoped, so the field of the crystal's spontaneous polarisation isn't screened by carriers. Its lowest empty level lies at its back, which narrows its gap and can take an adsorbate's electron.", "On the surface after the step, a further molecule has come loose.", "At the path's start Cl145–H146 parted already. No saddle was located for that, and one may lie higher.", "Another proposed path, which might be lower, came to nothing in DFT. It reacted in another way first.", "At saddle 1 none of the step's own bonds is clearly forming or breaking: each is either well beyond a bond's length or little changed by the unstable mode, in which H108 moves most. So it's either a very loose saddle or that of another motion on the way, such as a group's turning. Values that rest on it are this path's, and a better path may lie lower."]}, "run_times": ["search for the step's paths with the learned potential PET-MAD and D3(BJ), 2 runs (146 atoms): 4,850 to 5,362 s each on 16 vCPUs (AMD EPYC).", "starts for a second search with the learned potential PET-MAD and D3(BJ), 2 runs (146 atoms): 541 to 801 s each on 8 vCPUs (AMD EPYC).", "searches for saddles and their ends with a learned potential, and not DFT, 2 runs (146 atoms): 57 to 84 s each on one shared H100.", "single points on a second search's paths with the learned potential PET-MAD and D3(BJ), 2 runs (146 atoms): 117 to 249 s each on 4 vCPUs (AMD EPYC).", "r²SCAN+rVV10 relaxation in VASP, with the learned potential PET-MAD choosing the steps, 10 runs (142 to 146 atoms): 204 to 1,031 s each on 32 vCPUs (AMD EPYC, Intel Xeon).", "r²SCAN+rVV10 single point in VASP, after a rough start in RPBE, 17 runs (142 to 146 atoms): 188 to 422 s each on 32 vCPUs (AMD EPYC, Intel Xeon).", "r²SCAN+rVV10 relaxation of a molecule in VASP, with the learned potential PET-MAD choosing the steps, 4 runs (2 to 4 atoms): 57 to 104 s each on 8 vCPUs (AMD EPYC).", "r²SCAN+rVV10 single point of a molecule in VASP, after a rough start in RPBE, 4 runs (2 to 4 atoms): 75 to 98 s each on 8 vCPUs (AMD EPYC, Intel Xeon).", "r²SCAN+rVV10 search for saddles and their ends in VASP, with the learned potential PET-MAD choosing the steps, 2 runs (146 atoms): 15,536 to 15,778 s each on 32 vCPUs (AMD EPYC, Intel Xeon).", "search for the lowest product with the learned potential PET-MAD and D3(BJ) (146 atoms): 509 s on 16 vCPUs (AMD EPYC).", "first guesses at the step's saddles with the learned potential PET-MAD and D3(BJ) (146 atoms): 686 s on 16 vCPUs (AMD EPYC).", "relaxations with a learned potential, and not DFT (142 atoms): 29 s on one shared H100.", "checks of the proposed structures with the learned potential PET-MAD and D3(BJ) (146 atoms): 54 s on 8 vCPUs (AMD EPYC).", "relaxations with the learned potential PET-MAD and D3(BJ) (142 atoms): 55 s on 8 vCPUs (Intel Xeon).", "rev-vdW-DF2 single point in VASP, after a rough start in RPBE, 9 runs (142 to 146 atoms): 130 to 371 s each on 16 vCPUs (AMD EPYC).", "RPBE single point in VASP, after a rough start in RPBE, 9 runs (142 to 146 atoms): 112 to 479 s each on 16 vCPUs (AMD EPYC).", "HSE06-D3(BJ) single point in VASP, after a rough start in RPBE, 9 runs (142 to 146 atoms): 338 to 1,344 s each on 32 vCPUs (AMD EPYC, Intel Xeon).", "rev-vdW-DF2 single point of a molecule in VASP, after a rough start in RPBE, 2 runs (2 to 4 atoms): 33 to 48 s each on 8 vCPUs (AMD EPYC).", "RPBE single point of a molecule in VASP, after a rough start in RPBE, 2 runs (2 to 4 atoms): 18 to 26 s each on 8 vCPUs (AMD EPYC).", "HSE06-D3(BJ) single point of a molecule in VASP, after a rough start in RPBE, 2 runs (2 to 4 atoms): 27 to 37 s each on 8 vCPUs (AMD EPYC).", "r²SCAN+rVV10 force constants by finite differences in VASP, 8 runs (142 to 146 atoms): 3,653 to 6,206 s each on 32 vCPUs (AMD EPYC, Intel Xeon).", "r²SCAN+rVV10 force constants by finite differences in VASP, 2 runs (2 to 4 atoms): 359 to 451 s each on 8 vCPUs (AMD EPYC)."]}